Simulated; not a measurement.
{"formula": "AgHg2GaSe4", "space_group": "I-42m", "property": "electron–phonon coupling and superconductivity", "method": {"name": "An attempt at harmonic phonons and their coupling to the electrons by linear response in PBEsol, with spin–orbit coupling", "program": "dft", "known_error": "In our tests on 11 heavy superconductors it gave 0.4 to 3.4 times the measured transition temperatures, and typically 0.8 times."}, "notes": ["The second relaxation and the linear response have no dispersion forces.", "The second relaxation has no spin–orbit coupling.", "It's in PBEsol since we don't run r²SCAN's linear response with spin–orbit coupling.", "The remaining notes are on the crystal's structure and ground state.", "r²SCAN+rVV10 puts Cu's and Ag's filled d levels too high, so such a compound's gap is typically 0.6 to 1.1 eV too narrow, and can close."], "structure": {"cell": {"a": 6.063, "c": 11.613}, "sites": [["Ag", "2a", 0, 0, 0], ["Hg", "4d", 0, 0.5, 0.25], ["Ga", "2b", 0, 0, 0.5], ["Se", "8i", 0.2346, 0.2346, 0.3849]], "relaxed_in": "r²SCAN+rVV10", "starting_structure": "a calculated one, made by putting other elements into a structure from the Materials Project or the Crystallography Open Database and relaxing it with the learned potential PET-OMat"}, "values": {"electron_phonon_coupling_lambda": null, "superconducting_temperature_K": null}, "ground_state": {"method": "r²SCAN+rVV10", "program": "dft", "energy_above_hull_meV_per_atom": 14, "magnetic_order": "none"}, "notes_on_the_results": {"notes": ["No value is given. Its phonons are real at the calculated wavevectors but come out imaginary between them, as they do in a crystal that is nearly unstable, or on a mesh that is too coarse. One such is 1.3i meV, at q = (0.17, 0, 0) in the reciprocal axes of the cell that is given, which may be a real instability or the interpolation's fault. There were 2 runs, in which the phonons' mesh, the k-points and the Fermi surface's mesh stood for supercells of the following widths. At 12, 35 and 94 Å, some phonons came out imaginary between the calculated wavevectors. At 17, 34 and 101 Å, the run couldn't be completed. For the linear response, the crystal was first relaxed again in PBEsol, where its volume is 0.6% smaller."]}, "run_times": {"this_property": ["PBEsol single point, 2 runs (8 atoms): 9 s (75 k-points) and 35 s (432 k-points) on 4 vCPUs (Intel Xeon).", "PBEsol relaxation (8 atoms, 200 k-points, 4 steps): 35 s on 4 vCPUs (Intel Xeon).", "PBEsol+SOC DFPT electron–phonon coupling with its ground state, Boltzmann resistivity and Eliashberg equations, stopped early after an imaginary phonon (8 atoms, 243 k-points, 9-point q-mesh): 5.6 h on 60 vCPUs (Intel Xeon).", "PBEsol+SOC DFPT electron–phonon coupling with its ground state, Boltzmann resistivity and Eliashberg equations, stopped by an error (8 atoms, 128 k-points, 16-point q-mesh): 5.0 h on 60 vCPUs (Intel Xeon).", "Together these used 633 vCPU-hours."]}}